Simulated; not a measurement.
{"formula": "Ca2Pt2Cd", "space_group": "Immm", "property": "optical response and colour of a metal", "method": {"name": "r²SCAN", "program": "dft", "known_error": "In our tests on 21 metals, its reflectance near 633 nm missed the measured one by 4 percentage points in the median, but by 19 to 28 in copper, TiN and AuAl₂, and in an earlier test by 38 in VN."}, "notes": ["The spectrum is that of independent particles, without local fields or spin–orbit coupling. The free electrons' damping isn't calculated, but taken as 0.1 eV. The transitions between bands are smeared by 0.1 eV, and their lifetimes, which would smooth peaks and dips, are left out.", "A reflectance is a flat surface's at normal incidence, and the colour is that of its mirror reflection in daylight. They and ε are means over polarisations. The film is free-standing and has that mean ε, and the sunlight is AM1.5G. The sphere is far smaller than the wavelength, and a value for a range is a mean over photon energy. The dip is the lowest clear local minimum from 390 to 750 nm, and its place is only rough.", "The lowest plasmon is taken as the first energy at which ε₁ rises through zero with an ε₂ under 2, or under 5 if that zero is sharp. The strongest peak of energy loss can lie far higher. Over 8 eV ε₁ often grazes zero, so the plasmon can be many eV wide, and another zero could have counted. Its energy hasn't been tested against measurement."], "values": {"unscreened_plasma_energy_of_free_electrons_eV": 5.05, "least_unscreened_plasma_energy_over_polarisations_eV": 4.22, "polarisation_of_plasmon_and_onset": "along a", "lowest_plasmon_eV": 10.22, "interband_onset_eV": null, "reflectance_percent": {"450 nm": 42, "550 nm": 47, "633 nm": 43, "650 nm": 45}, "permittivity_at_633_nm": {"ε1": 0.72, "ε2": 12}, "dip_in_reflectance": {"wavelength_nm": 620, "reflectance_percent": 42}, "interband_ε2": {"0.5 eV": 20, "0.75 eV": 21, "1 eV": 20, "1.25 eV": 12, "1.5 eV": 9.9, "2 eV": 12, "3 eV": 9.2, "5 eV": 5.5}, "colour_CIELAB": {"L*": 73, "a*": -3, "b*": 3, "C*": 4}, "sunlight_absorbed_by_an_opaque_piece_percent": 45, "daylight_through_a_10_nm_film_percent": 35, "width_of_hyperbolic_range_eV": 0.0, "absorption_of_a_small_sphere_in_water_um2_per_um3": {"400 to 700 nm": 21, "700 to 1350 nm": 10}, "mean_interband_ε2_from_800_to_2500_nm": 17}, "structure": {"cell": {"a": 4.442, "b": 5.88, "c": 8.524}, "sites": [["Ca", "4i", 0, 0, 0.2987], ["Pt", "4g", 0, 0.2745, 0], ["Cd", "2b", 0, 0.5, 0.5]], "relaxed_in": "r²SCAN", "starting_structure": "a calculated one from the Materials Project"}, "ground_state": {"method": "r²SCAN", "program": "dft", "energy_above_hull_meV_per_atom": 0, "magnetic_order": "none"}, "notes_on_the_results": {"notes": ["The free electrons' plasma energy is 5.05 eV (5.7 along a, 5.2 along b and 4.2 along c). The plasmon is given for light polarised along a, where the crystal conducts best. That polarisation's ε₁ first rises through zero at 2.03 eV, but with an ε₂ of 10 that is too damped to count as a plasmon. The lowest zero that is sharp, or has little loss, is the plasmon at 10.22 eV.", "Up to 8 eV, the mean ε₂ of the transitions between bands has a local peak of 14 at 2.2 eV. For light polarised along a, the ε₂ of the transitions between bands is already over 1 at 0.3 eV, the lowest energy that is looked at, so no onset is given. A clear window, in which it stays under 1 just above the plasmon, is looked for only where the plasmon lies under 5 eV.", "At 633 nm, by axis, ε is −2.0 + 8.4i along a, 2.0 + 19i along b and 2.2 + 7.5i along c. Depending on the polarisation, it reflects 45% along a, 52% along b and 32% along c, a contrast of 19 points by the unrounded values.", "The absorption of a small sphere of it in water has no strong, clear peak between 0.5 and 5 eV, but rises to 92 μm² per μm³ by 5 eV. The sphere's plasmon needs ε₁ near −3.5 and a small ε₂.", "From 2.09 eV to 4.75 eV, ε₁ is negative for one polarisation and positive for another, and that is the widest of several such stretches. But to count as hyperbolic it has to be larger in size than ε₂ in both, and no such range is 0.05 eV wide. Within that stretch it comes nearest at 3.60 eV, where ε is −0.52 + 6.4i along a, −5.6 + 6.6i along b and 5.2 + 6.0i along c."]}, "run_times": {"this_property": ["r²SCAN single point with independent-particle optics (5 atoms, 576 k-points, 52 empty bands): 11 min on 4 vCPUs (AMD EPYC)."]}}